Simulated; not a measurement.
{"formula": "Rb3Mn2S4", "space_group": "C2/c", "property": "Bader charges", "method": {"name": "r²SCAN+rVV10, with Bader's analysis of the density", "program": "our DFT code", "known_error": "In our tests on over 100 crystals, our DFT code's and VASP's mean charges of an element differed by 0.01 e in the median, and by about 0.3 e at most, in perchlorates, where our DFT code's match a calculation with all the electrons."}, "notes": ["Sites are numbered by element in the order of the structure's list, and are given only where an element's atoms differ by 0.05 e or more.", "A Bader charge is not an oxidation state: in a salt it's usually smaller, and in an alloy it also counts how the atoms share the space.", "Our own script averages the atoms' charges, and gives any maximum of the density on a bond between two like atoms of a non-metal or metalloid to those atoms.", "Electrons between the atoms, as in an electride, count as an atom's unless the density has a maximum there.", "The remaining notes are on the crystal's structure and ground state.", "r²SCAN+rVV10 can give a metal moments that are too large, or that the real one lacks, and can choose the wrong order."], "values": {"mean_charges_e": {"Rb": 0.8, "Mn": 1.19, "S": -1.2}, "charges_of_unlike_sites_e": {"S1": -1.25, "S2": -1.14}, "mean_basin_volumes_Å3": {"Rb": 27.9, "Mn": 13.2, "S": 34.6}}, "structure": {"cell": {"a": 14.259, "b": 10.525, "c": 6.673, "beta": 93.55}, "sites": [["Rb", "4e", 0, 0.096, 0.25], ["Rb", "8f", 0.1156, 0.3646, 0.5288], ["Mn", "8f", 0.2138, 0.1244, 0.9403], ["S", "8f", 0.1284, 0.3093, 0.0164], ["S", "8f", 0.1757, 0.063, 0.6083]], "relaxed_in": "r²SCAN+rVV10", "starting_structure": "a calculated one from the Alexandria database"}, "ground_state": {"method": "r²SCAN+rVV10", "program": "our DFT code", "energy_above_hull_meV_per_atom": 32, "magnetic_order": "antiferromagnetic"}, "run_times": {"this_property": ["Our DFT code, r²SCAN+rVV10 single point with Bader charges (18 atoms, 192 k-points, spin-polarised): 2.1 min on 16 vCPUs (Intel Xeon)."]}}